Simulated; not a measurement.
{"formula": "MnGa4", "space_group": "Im-3m", "property": "relaxed structure and ground state", "method": {"name": "vdW-DF2", "program": "VASP 6.6.1", "in_general": "The crystal is relaxed with density functional theory in VASP, a plane-wave PAW code, using vdW-DF2, a nonlocal van der Waals functional, with spin. DFT starts from a learned potential's guess (PET-MAD or PET-OMat) where that lies near the starting structure, and from the starting structure too where the guess goes far. A few collinear magnetic orders are tried wherever a moment survives, and the relaxation keeps the starting symmetry unless such an order lowers it. All this is at 0 K, for perfectly ordered crystals, without zero-point energy, spin–orbit coupling or a Hubbard U. VASP gives the energies, forces and stresses, and our own optimiser moves the atoms and the cell, with the stress corrected for the finite cutoff.", "caveats": ["This functional's exchange is a GGA's, which makes a magnetic insulator's gap far too narrow, or closes it. In our test rev-vdW-DF2 gave NiCl₂ 1.0 eV, where HSE06 gave 4.2."]}, "notes": ["This functional's exchange is a GGA's, which makes a magnetic insulator's gap far too narrow, or closes it. In our test rev-vdW-DF2 gave NiCl₂ 1.0 eV, where HSE06 gave 4.2."], "structure": {"cell": {"a": 5.804}, "sites": [["Mn", "2a", 0, 0, 0], ["Ga", "8c", 0.25, 0.25, 0.25]], "relaxed_in": "vdW-DF2", "starting_structure": "a calculated one from the Materials Project", "before_relaxation": {"space_group": "Im-3m", "cell": {"a": 5.544}, "sites": [["Mn", "2a", 0, 0, 0], ["Ga", "8c", 0.25, 0.25, 0.25]]}}, "values": {"volume_Å3_per_atom": 19.55, "density_g_per_cm3": 5.67, "formation_energy_eV_per_atom": -0.099, "band_gap_eV": 0.0, "magnetic_order": "antiferromagnetic", "net_spin_moment_μB_per_formula_unit": 0.0, "largest_atomic_spin_moment_μB": 1.39}, "notes_on_the_results": {"notes": ["Relaxed MnGa₄: space group Im-3m, 5 atoms in the primitive cell, 19.55 Å³ per atom, 5.67 g/cm³", "Neighbours: Mn has 8 Ga at 2.51 Å [cube]. Ga has 2 Mn at 2.51 Å (180° apart) and 6 Ga at 2.90 Å.", "Formation energy: −0.099 eV per atom, from antiferromagnetic γ-Mn (space group I4/mmm, not its usual form) and α-Ga (space group Cmce).", "Magnetism: antiferromagnetic, with no net moment. Spins are opposed in all of the Mn–Mn pairs at 5.03 Å and in none at 5.80 Å. The spins form alternating (100) layers, 2.9 Å apart. The moments within atomic spheres, whose radii are about 0.4 of each atom's shortest bond and so grow with it, are Mn ±1.39 μB.", "This is the lowest state found from nine collinear starts. On the structure relaxed from parallel spins, rougher runs with fewer k-points give the states these energies in meV per Mn, by the share of Mn–Mn pairs that are opposed: this order (all at 5.01 Å), −51; parallel (0.7 μB on Mn), 0; half at 5.01 Å (0.9 μB on Mn), +34; no moments, +47. With each relaxed and with the full k-points, this state lies 53 meV per Mn below parallel spins.", "Band gap (vdW-DF2): none, so it is a metal. The density of states at the Fermi level, averaged over about 0.1 eV, is 0.31 per eV per atom."]}, "run_times": {"this_calculation": ["VASP, vdW-DF2 single point, 14 runs: from 26 s (5 atoms, 7×7×7 k-mesh, light settings) to 3.5 min (10 atoms, 128 k-points, spin-polarised, light settings) on 16 vCPUs, summing to 17 min.", "VASP, vdW-DF2 single point (20 atoms, 4×4×4 k-mesh, spin-polarised, light settings): 3.7 min on 32 vCPUs (Intel Xeon).", "The learned potential PET-OMat, finite-difference Hessian to precondition DFT's relaxation, 5 runs: from 7 s to 13 s (both of those: 10 atoms) on 4 vCPUs (Intel Xeon), summing to 47 s.", "VASP, vdW-DF2 relaxation, 5 runs (spin-polarised): from 69 s (5 atoms, 6×6×6 k-mesh, 2 steps) to 6.6 min (10 atoms, 5×5×5 k-mesh, 5 steps) on 16 vCPUs, summing to 17 min.", "VASP, vdW-DF2 single point with band energies (10 atoms, 256 k-points, bands at 51 k-points, spin-polarised): 3.8 min on 16 vCPUs (Intel Xeon).", "Together these used 12 vCPU-hours."]}}